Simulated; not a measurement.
{"formula": "PdAu2Sn6", "space_group": "C2/m", "property": "Bader charges", "method": {"name": "r²SCAN, with Bader's analysis of the density", "program": "our DFT code", "known_error": "In our tests on over 100 crystals, our DFT code's and VASP's mean charges of an element differed by 0.01 e in the median, and by about 0.3 e at most, in perchlorates, where our DFT code's match a calculation with all the electrons."}, "notes": ["Sites are numbered by element in the order of the structure's list, and are given only where an element's atoms differ by 0.05 e or more.", "A Bader charge is not an oxidation state: in a salt it's usually smaller, and in an alloy it also counts how the atoms share the space.", "Our own script averages the atoms' charges, and gives any maximum of the density on a bond between two like atoms of a non-metal or metalloid to those atoms.", "Electrons between the atoms, as in an electride, count as an atom's unless the density has a maximum there.", "The values leave out spin–orbit coupling.", "The remaining notes are on the crystal's structure and ground state.", "r²SCAN puts grey tin, the reference for Sn, about 0.1 eV per atom too far below white tin, the metal (against the real difference in Mehl et al., arXiv:2010.07168). So a metal's formation energy can be about 0.1 eV too high for each Sn atom, as our fit to measured intermetallics also finds, with a wide scatter. That changes its energy above the hull only where elemental Sn is a competing phase."], "values": {"mean_charges_e": {"Pd": -0.74, "Au": -0.86, "Sn": 0.41}, "charges_of_unlike_sites_e": {"Sn1": 0.39, "Sn2": 0.6, "Sn3": 0.24}, "mean_basin_volumes_Å3": {"Pd": 20.9, "Au": 27.9, "Sn": 26.3}}, "structure": {"cell": {"a": 13.288, "b": 4.896, "c": 9.402, "beta": 129.89}, "sites": [["Pd", "2a", 0, 0, 0], ["Au", "4i", 0.1521, 0, 0.5794], ["Sn", "4i", 0.0718, 0, 0.7864], ["Sn", "4i", 0.2327, 0, 0.3604], ["Sn", "4i", 0.3736, 0, 0.9785]], "relaxed_in": "r²SCAN", "starting_structure": "a calculated one from the Alexandria database"}, "ground_state": {"method": "r²SCAN", "program": "our DFT code", "energy_above_hull_meV_per_atom": 104, "magnetic_order": "none"}, "run_times": {"this_property": ["Our DFT code, r²SCAN single point with Bader charges (9 atoms, 400 k-points): 9 s on 16 vCPUs (AMD EPYC)."]}}